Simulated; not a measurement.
{"material": "amorphous Si₇₄Al₁₉Sr₇ oxynitride with 43% N", "family": "silicate glasses and oxynitrides", "design": {"base": "Si", "second": "Sr", "second_percent": 7, "third": "Al", "third_percent": 19, "fourth": null, "fourth_percent": 0, "nitrogen": 43}, "nominal_atomic_percent": {"Al": 7.57, "N": 25.87, "O": 34.29, "Si": 29.48, "Sr": 2.79}, "method": "One cell of this glass, which learned potentials quenched from the melt and DFT then relaxed. One cell's values scatter about the glass's. Springs kept the hot anions from pairing. So fast a quench leaves more disorder than a real glass has, and the composition may really crystallise or unmix. VASP then calculated the cells in r²SCAN+rVV10 at one k-point, without spin. A cell counts as relaxed if no force is over 0.15 eV/Å. A learned potential proposes how the ions follow a strain or a field, and directions in which it slides are pinned. That can leave one cell's modulus a fifth too high. The moduli are Voigt's averages, an upper bound. Neighbours are counted within 1.32 times the cation's usual distance to its three nearest anions, and their means are over the cations. The mean bond length averages each kind of bond's median. The formation energy is from the elements' crystals and molecules, whose runs had their own cutoff and k-meshes, with no correction. The electrons' responses are plain r²SCAN's. The spectrum is of independent electrons on a finer mesh, with the empty bands raised by HSE06's shift. Tauc's line is fitted where α is 30,000 to 200,000 per cm, and no gap is given where it ends well below the cells' lowest transitions. The index is at 633 nm, from ε∞ in a finite field, with that spectrum's dispersion.", "check_against_measurements": {"summary": "Against measurements on dense films and bulk glasses of oxides and oxynitrides, this method's mean error, and its root-mean-square error in a change, were: density 1% low and 5% (45 cases); Young's modulus 18% low and 21% (29 cases); index 1% high and 3% (34 cases); dielectric constant κ 3% low and 37% (76 cases); Tauc gap 13% low and 23% (31 cases, and 1 with no value). Over amorphous materials of all sorts, they were 1% high and 2% for 50 bond lengths, and 1% high and 13% for 53 coordination numbers. No formation energy or thermal conductivity was compared.", "properties": {"density": {"bar": "met", "least_change_taken_as_resolved": "12%"}, "Young's modulus": {"bar": "missed, with an error in a change of 21% (23% among films), against a bar of 11% and 64% for predicting no change", "least_change_taken_as_resolved": "26%"}, "refractive index": {"bar": "missed, with an error in a change of 4.1% among films, against a bar of 3.5% and 19% for predicting no change", "least_change_taken_as_resolved": "7%"}, "dielectric constant κ": {"bar": "missed, with an error in a change of 37% (45% among films), against a bar of 15% and 90% for predicting no change", "least_change_taken_as_resolved": "45%"}, "Tauc gap": {"bar": "missed, with an error in a change of 23%, against a bar of 9% and 39% for predicting no change", "least_change_taken_as_resolved": "26%"}, "mean bond length": {"bar": "missed, with an error in a change of 2.7% among films, against a bar of 2% and 22% for predicting no change", "least_change_taken_as_resolved": "4%"}, "mean coordination number": {"bar": "missed, with an error in a change of 13% (15% among films), against a bar of 10% and 69% for predicting no change", "least_change_taken_as_resolved": "17%"}}}, "atoms_in_the_cell": {"Al": 7, "N": 27, "O": 35, "Si": 31, "Sr": 3}, "density_g_per_cm3": 3.026, "youngs_modulus_gpa": 146.209, "mean_coordination": 4.317, "mean_bond_length_angstrom": 1.841, "formation_energy_ev_per_atom": -2.143, "bulk_modulus_gpa": 105.605, "shear_modulus_gpa": 57.596, "failures": [], "structure_from_the_learned_potential": {"cubic_cell_side_angstrom": 10.753, "positions_angstrom": {"Al": [[2.51, 9.135, 4.016], [3.563, 9.012, 7.071], [8.06, 7.774, 1.952], [8.761, 9.409, 5.182], [2.087, 0.739, 6.076], [2.312, 4.375, 9.763], [0.91, 0.47, 0.688]], "N": [[5.518, 5.233, 8.114], [1.043, 1.745, 1.989], [8.373, 1.032, 10.504], [2.098, 9.493, 5.853], [8.906, 6.953, 7.728], [5.514, 3.781, 1.973], [7.652, 3.722, 9.185], [8.845, 0.526, 2.613], [9.446, 9.303, 9.376], [3.131, 6.243, 9.484], [8.626, 1.304, 8.012], [5.141, 2.864, 10.028], [10.572, 9.862, 1.137], [5.654, 5.479, 10.509], [10.007, 9.306, 6.628], [7.534, 9.873, 7.887], [5.765, 8.119, 9.574], [7.426, 9.414, 1.081], [0.016, 7.121, 5.423], [1.005, 0.79, 9.663], [4.236, 1.267, 0.983], [8.221, 0.428, 5.263], [4.217, 7.284, 7.373], [9.284, 8.583, 3.431], [5.772, 10.562, 9.893], [2.804, 3.642, 0.628], [4.767, 9.133, 1.509]], "O": [[3.983, 8.191, 4.006], [0.897, 8.075, 10.193], [10.376, 6.121, 2.971], [3.572, 0.97, 9.072], [2.645, 9.406, 8.534], [0.21, 4.259, 1.181], [6.607, 1.342, 1.886], [10.2, 2.898, 9.27], [2.516, 10.228, 0.383], [9.836, 4.731, 6.49], [6.515, 7.763, 3.41], [4.776, 6.447, 2.092], [8.201, 6.178, 5.103], [9.387, 7.482, 0.708], [4.931, 3.827, 5.983], [1.372, 7.394, 7.513], [7.331, 8.506, 5.67], [1.678, 4.337, 3.036], [10.1, 2.252, 4.195], [1.812, 1.733, 4.642], [0.28, 10.582, 3.78], [6.312, 1.708, 6.604], [2.976, 5.269, 6.76], [7.388, 6.094, 1.702], [7.59, 2.769, 3.815], [1.25, 8.156, 3.335], [1.763, 6.447, 1.29], [5.682, 6.156, 5.435], [0.88, 5.466, 9.774], [5.182, 1.996, 4.128], [1.884, 3.285, 8.522], [5.04, 9.883, 7.23], [3.695, 1.381, 6.292], [2.937, 10.481, 2.981], [0.861, 1.522, 7.092]], "Si": [[1.511, 3.31, 1.669], [6.874, 7.158, 4.956], [6.055, 4.182, 9.432], [4.376, 3.003, 0.852], [5.909, 5.456, 1.438], [7.786, 0.375, 1.282], [4.936, 7.913, 2.767], [0.773, 2.095, 8.618], [9.961, 9.996, 2.672], [8.64, 1.5, 4.008], [2.742, 6.584, 7.767], [0.809, 5.45, 2.147], [5.947, 9.207, 0.237], [9.47, 6.277, 6.271], [6.191, 2.51, 2.949], [4.817, 1.196, 10.071], [0.712, 8.438, 6.38], [1.684, 6.71, 10.435], [9.003, 8.609, 7.84], [2.436, 10.647, 9.475], [10.63, 7.498, 3.792], [8.625, 2.393, 9.344], [4.706, 5.456, 6.606], [8.548, 10.721, 9.159], [0.657, 1.417, 3.608], [10.232, 8.677, 0.007], [7.589, 0.669, 6.813], [5.917, 9.508, 8.499], [3.692, 10.514, 1.586], [4.935, 2.196, 5.748], [5.012, 6.564, 9.216]], "Sr": [[7.532, 4.017, 6.474], [1.169, 3.852, 5.783], [9.236, 5.518, 9.914]]}}, "structure_relaxed_by_dft": {"cubic_cell_side_angstrom": 10.745, "positions_angstrom": {"Al": [[2.505, 9.131, 4.011], [3.562, 8.99, 7.048], [8.055, 7.773, 1.956], [8.743, 9.406, 5.184], [2.085, 0.739, 6.066], [2.306, 4.373, 9.75], [0.916, 0.464, 0.686]], "N": [[5.505, 5.233, 8.119], [1.052, 1.746, 1.981], [8.367, 1.037, 10.504], [2.098, 9.488, 5.851], [8.904, 6.946, 7.722], [5.519, 3.777, 1.973], [7.651, 3.734, 9.177], [8.854, 0.529, 2.615], [9.417, 9.29, 9.381], [3.132, 6.248, 9.483], [8.593, 1.314, 8.012], [5.151, 2.855, 10.019], [10.578, 9.848, 1.148], [5.645, 5.467, 10.515], [9.998, 9.297, 6.619], [7.539, 9.862, 7.873], [5.756, 8.109, 9.561], [7.421, 9.412, 1.084], [0.034, 7.1, 5.426], [0.999, 0.769, 9.645], [4.237, 1.262, 0.976], [8.222, 0.436, 5.26], [4.199, 7.251, 7.333], [9.273, 8.58, 3.44], [5.774, 10.551, 9.869], [2.807, 3.645, 0.621], [4.762, 9.124, 1.506]], "O": [[3.98, 8.192, 4.01], [0.896, 8.078, 10.171], [10.352, 6.117, 2.971], [3.568, 0.965, 9.062], [2.677, 9.381, 8.531], [0.203, 4.257, 1.166], [6.605, 1.332, 1.9], [10.196, 2.892, 9.261], [2.521, 10.216, 0.377], [9.821, 4.713, 6.487], [6.516, 7.763, 3.402], [4.768, 6.446, 2.098], [8.208, 6.185, 5.097], [9.387, 7.475, 0.718], [4.927, 3.832, 5.987], [1.37, 7.399, 7.517], [7.311, 8.507, 5.67], [1.666, 4.333, 3.035], [10.103, 2.259, 4.191], [1.823, 1.743, 4.635], [0.293, 10.576, 3.785], [6.303, 1.716, 6.603], [2.955, 5.248, 6.757], [7.382, 6.096, 1.704], [7.588, 2.776, 3.816], [1.248, 8.145, 3.339], [1.745, 6.449, 1.285], [5.688, 6.145, 5.425], [0.876, 5.471, 9.749], [5.171, 1.994, 4.127], [1.887, 3.271, 8.516], [5.045, 9.85, 7.202], [3.693, 1.375, 6.294], [2.931, 10.474, 2.981], [0.855, 1.51, 7.079]], "Si": [[1.512, 3.311, 1.658], [6.873, 7.155, 4.948], [6.051, 4.182, 9.429], [4.379, 3.001, 0.847], [5.901, 5.449, 1.449], [7.789, 0.376, 1.287], [4.933, 7.913, 2.769], [0.77, 2.084, 8.609], [9.964, 9.989, 2.679], [8.641, 1.505, 4.004], [2.726, 6.566, 7.762], [0.793, 5.45, 2.145], [5.947, 9.203, 0.233], [9.474, 6.268, 6.27], [6.188, 2.508, 2.951], [4.816, 1.192, 10.056], [0.711, 8.435, 6.376], [1.683, 6.714, 10.421], [9.0, 8.603, 7.839], [2.435, 10.628, 9.461], [10.617, 7.49, 3.799], [8.615, 2.396, 9.34], [4.693, 5.475, 6.607], [8.529, 10.717, 9.158], [0.668, 1.422, 3.6], [10.226, 8.675, 0.01], [7.582, 0.672, 6.804], [5.922, 9.491, 8.477], [3.691, 10.506, 1.587], [4.925, 2.204, 5.747], [5.007, 6.548, 9.23]], "Sr": [[7.512, 4.037, 6.485], [1.165, 3.858, 5.764], [9.221, 5.526, 9.904]]}}, "run_times": ["melt and quench on the learned potential PET-MAD-S 1.6 (with VASP's single points, to correct its pressure), 6 runs (98 to 103 atoms): 5,662 to 9,898 s each on 4 vCPUs (AMD EPYC).", "r²SCAN+rVV10 relaxation in VASP, 6 runs (98 to 103 atoms): 171 to 489 s each on 16 vCPUs (AMD EPYC, Intel Xeon).", "r²SCAN response to a field in VASP, 4 runs (98 to 101 atoms): 450 to 945 s each on 16 vCPUs (AMD EPYC, Intel Xeon).", "r²SCAN+rVV10 force constants in VASP, 4 runs (98 to 101 atoms): 348 to 628 s each on 16 vCPUs (AMD EPYC, Intel Xeon).", "r²SCAN+rVV10 elastic constants in VASP, 6 runs (98 to 103 atoms): 497 to 1,054 s each on 16 vCPUs (AMD EPYC, Intel Xeon).", "HSE06 levels in VASP, 4 runs (98 to 101 atoms): 84 to 302 s each on 16 vCPUs (AMD EPYC, Intel Xeon).", "r²SCAN optical spectrum in VASP, 4 runs (98 to 101 atoms): 281 to 440 s each on 16 vCPUs (AMD EPYC, Intel Xeon)."]}